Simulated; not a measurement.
{"title": "Selective deposition: HfCl₄ [hafnium tetrachloride] on a layer of the inhibitor SiMe₃(NMe₂) [(dimethylamino)trimethylsilane] on Ru(0001), with a quarter layer of O in hcp hollows (2×2)", "layer": {"each_molecule_binds_by": "SiMe₃(NMe₂) → SiC₃H₉* + C₂H₆N*", "molecules_in_the_full_cell": 2, "molecules_per_nm2": 1.1, "note": "The layer is taken as given here, whether or not it would form and last at a process's temperature."}, "notation": "A star marks what is bound to the surface, and an inhibitor's group is written as its formula in square brackets.", "series": [{"series": "Selective deposition: HfCl₄ [hafnium tetrachloride] on a layer of SiMe₃(NMe₂) [(dimethylamino)trimethylsilane] on each surface", "what_changes": "the surface"}, {"series": "Selective deposition: each precursor on a layer of SiMe₃(NMe₂) [(dimethylamino)trimethylsilane] on Ru(0001), with a quarter layer of O in hcp hollows (2×2)", "what_changes": "the precursor"}, {"series": "Selective deposition: HfCl₄ [hafnium tetrachloride] on a layer of each inhibitor on Ru(0001), with a quarter layer of O in hcp hollows (2×2)", "what_changes": "the inhibitor"}], "method": {"slab": "The slab was cut from the bulk crystal, with 4 atomic layers. The lowest 2 are held at the bulk's places. Its pattern was then repeated in a wider cell. Learned potentials proposed the layer's packing. For this record DFT relaxed all but the 56 held atoms of the slab's 163 (Ru₁₁₂Si₂C₁₀H₃₀N₂O₇), in a periodic cell of 14.27 by 14.27 Å at 120° (1.76 nm²) that is 25 Å high. Those atoms and that height are the full layer's.", "dft": "Plane-wave PAW DFT, with a cutoff of 540 eV (around which the plane waves fade out), a 2×2 mesh of k-points shifted from Γ by 0.5 and 0.5 of a step, Gaussian smearing of 0.2 eV and a dipole correction. Each gas is one molecule in a box, at the same cutoff. Structures were converged on r²SCAN+rVV10's own forces, to 0.05 eV/Å, or at worst 0.1, unless a doubt says otherwise, by our optimiser, in which a learned potential only chooses the next point. Each energy is then a single point with a search for lower electronic states, magnetic ones included. The values in optB88-vdW and rev-vdW-DF2 are such single points on r²SCAN+rVV10's structures, and not those methods' own minima or saddles.", "search": "The structures were proposed by the potential PET-MAD (PET-MAD-S 1.6, learned from r²SCAN without spin), with D3(BJ) added. For binding, the whole precursor was dropped on the layer from up to 32 starts, and the lowest were briefly annealed with the layer. A reaction's own start counts as bound too, unless the potential's way in to it has a hump that would hinder it. A lower start behind such a hump is noted, or listed as a reaction if it binds by over 1.8 eV. Each search's energies count from the lowest, in DFT, of a few forms of the layer alone, among them any lower one that it had itself made. These reactions were searched, unless a note says otherwise: the sort that is fastest on the clean face and up to two others, at the roomiest places that the layer leaves, and the likeliest of a few sorts of attack on the inhibitor. For each, the precursor was lowered into the layer from up to 32 starts, held with its bonds half made, and annealed. The lowest structures were climbed to saddles, or scanned along those bonds. Where the top was low, the precursor was also drawn back out by stages, to look for a higher point on its way in. DFT then converged the best path's top and its products, but didn't follow the path between them. A saddle has a negative curvature in DFT along the reacting bonds, and may have soft unstable motions besides. Where none was reached, the top is a structure that springs held, without the springs' energy, which can lie above or below the true saddle. Where the way in has a top too, the values are for the one whose free energy at 500 K is estimated to be higher, and each rate takes whichever is higher by its own method and temperature. A second learned potential also annealed some of the best structures, and its structure is used where DFT found that clearly lower. A lower pose or path, or another reaction altogether, may exist.", "states": "All of these are r²SCAN+rVV10's, unless a key names another method. An atom's number is its place in the cell, and a bonded neighbour is any atom within about 1.3 times the sum of the covalent radii, which at a saddle can be a mere contact. Energies count from the surface before the step, with any arriving gas far away. The dipole is the whole cell's, and is positive where its positive end is on top. The room above a site is the mean distance to the inhibitors' nearest heavy atom from points 1.5, 3 and 4.5 Å above it, each counted up to 6 Å. Positions are those of the precursor and the atoms that hold it, with the vacuum along +z.", "rates": "Rates are by transition-state theory, from each named method's energies on r²SCAN+rVV10's structures, with a value for each temperature. The spread is the range of the methods' logarithms. rev-vdW-DF2 and optB88-vdW are close kin, so their agreement shows little. Gases are ideal, with their translation, rigid rotation, symmetry number and spin. Vibrations from the clean face are r²SCAN+rVV10's harmonic ones for the same sort of state without the inhibitor, so they leave out any entropy that crowding takes. Estimated vibrations come from a rule of ours, which turns a gas's rigid motions into soft vibrations and is fitted to calculated ones, so their prefactors are only typical ones. On 919 calculated states, most of them outside that fit, it misses the free energy's thermal part by 12% on average (about 13-fold in a rate at 280 °C), and by far more with bulky ligands, so it's shifted to match a like calculated state where there is one. Every site is taken to cover 0.2 nm², to match the calculated one, to ignore its neighbours and to trap each molecule that strikes it while it's empty. Desorption follows from that by detailed balance. “At once” marks a constant over kT/h, about 10¹³ s⁻¹, where this theory fails and no spread is given. A reaction's rate is how fast an unreacted site is converted for good, if that were its only reaction. A product can fall back until its by-product leaves, or until a further step uses it up, which is assumed to take a second. Only the time that a site spends unreacted is counted, so a rate can exceed that step's. The rate includes the wait for a molecule, so it can't exceed the collisions, and methods that all reach that limit may still differ on the barrier. Tunnelling, other conformers and a weakly bound molecule's free gliding are left out, so the spread isn't the whole error. These are single steps on an ideal face, and not rates of growth."}, "known_errors": ["This method's transition states missed our check against measurements: r²SCAN+rVV10 put 18 of 19, mostly of small molecules on silicon and metals, lower against the gas than experiments do, and was off by 0.38 eV on average (76% of their mean size, or 3.7 decades in a rate at 250 °C), and rev-vdW-DF2 by 0.30 eV (59%). A second check judged r²SCAN+rVV10's mean errors by pass marks that we fixed beforehand. Its measurements are mostly of small molecules, and its desorptions mostly of weakly bound ones, near 200 K. The 55 free-energy barriers to desorption from metals were 22% off, mostly too high, which passes, but is no better than guessing one value for all (rev-vdW-DF2 was 30% off, mostly too low, and misses). Without Au and Ag r²SCAN+rVV10's error is 32%, which would miss. The 31 on bare oxides and graphite were 18% off, which passes (rev-vdW-DF2 was 29% off, and misses). The 20 prefactors of desorption were 1.5 decades off, mostly too high, which only just passes, but is no better than guessing one value for all. The 16 free-energy barriers to a first reaction on metals were 26% off, mostly too low, which misses (rev-vdW-DF2 was 26% off, mostly too low, and misses). The 14 free-energy barriers to a layer's decomposition on metals were 51% off, mostly too high, which misses, and is no better than guessing one value for all (rev-vdW-DF2 was 50% off, and misses). The worst was four times too high, in a perfect layer that left its fragments no free site, and 3 more layers gave no value. The 10 chances that a precursor reacts at a collision were 4.2 decades off, too high in 8, which misses, and is no better than guessing one value for all (rev-vdW-DF2 was 4.0 decades off, too high in 8, and misses). About half of those references are our estimates from the dose that saturates a face, whereas the calculation is for its best site. The 12 chances that H₂ or CH₄ reacts at a collision with a metal were 1.6 decades off, too high in 12, which passes (rev-vdW-DF2 was 1.0 decades off, too high in 10, and passes). The 43 full layers' densities were 27% off, which misses. On metals the outcome was right for 42 of 43 molecules that react on heating, and 18 of 27 that leave whole, which misses. Another 5 of its slowest cases hadn't ended. No rate was checked for a precursor of Mo, Ru or Hf, on a native oxide, or for any precursor on a layer.", "The layer is one packing in a small periodic cell, on an ideal slab, and a missing molecule repeats in every cell. A real layer has a range of gaps, and boundaries and dirt, and can spread aside to make room. A co-reactant can also change it, as by hydrolysing a silane's remaining ligands. So these numbers don't say whether a real film grows. No barrier in a layer has been checked against a measurement.", "Forty cases on layers were searched again, from another seed and with twice the effort. In r²SCAN+rVV10, 76 bound states moved by 0.06 eV on average (5% of the binding), and three were lower by 0.2 to 0.9 eV. 126 reactions' tops moved by 0.15 eV (13% of their mean distance from the gas's level): 12 were lower by 0.2 to 1.3 eV, and 14 higher by 0.2 to 1.0. So the fastest rate at 250 °C moved over a hundredfold on 17 of 75 faces. Both searches share their potentials and their rules for sites, and can miss the same path.", "Outside the rates, energies are electronic ones, extrapolated to no smearing, with no zero-point, thermal or entropy terms and no spin–orbit coupling. They hold for this slab and coverage, and the slab's size wasn't varied for this case.", "These are calculated steps on ideal slabs, and no forecast of whether or where a film grows, even where the methods agree. A rule that we built on such steps called 22 of 50 published cases of selective deposition rightly (44%), where always saying “no selectivity” gets 25."], "on_the_full_layer": {"the_layer_alone": {"room_above_the_roomiest_site_Å": 3.5, "work_function_eV": 3.73, "dipole_e_Å": 1.38}, "binding": {"doubts": ["Some of these results are doubtful; see the notes after them."], "value": {"quantity": "adsorption energy of the whole precursor, which is negative where it binds", "eV": {"r²SCAN+rVV10": -2.28, "optB88-vdW": -1.92, "rev-vdW-DF2": -1.8}, "agreement": "The slab's 3 methods with dispersion agree on the sign, and span 0.48 eV, or 21% of r²SCAN+rVV10's value."}, "held_by": "bonding of its Hf to the face's O, bonding of its Hf to the face's Ru and bonding of its Cl to the face's Ru", "shortest_distances_Å": {"its Cl to the face's Ru": 2.46, "its Hf to the face's Ru": 2.78, "its Hf to the face's O": 2.06}, "height_of_its_Hf_above_the_undisturbed_layer's_highest_heavy_atom_Å": -1.4, "bader_charge_of_the_bound_molecule_e": -0.15, "notes_on_the_results": {"doubts": ["The search moved inhibitors by up to 1.6 Å across the face, and the energies include that. No barrier to those moves was calculated, so the layer may block more than this shows."]}}, "reactions": [{"sort": "scission of its Hf–Cl bond", "equation": "HfCl₄ → HfCl₃* + Cl*", "outcome": "DFT converged a saddle, which in the learned potential leads from the whole precursor to the products. On the way in between the inhibitors, the potential found no hump that lay above both its own top of the reaction and a level 1.1 eV under the gas.", "values": [{"quantity": "energy of the saddle, from the layer and the gas apart", "eV": {"r²SCAN+rVV10": -2.01, "optB88-vdW": -1.63, "rev-vdW-DF2": -1.54}, "agreement": "The slab's 3 methods with dispersion agree on the sign, and span 0.47 eV, or 23% of r²SCAN+rVV10's value."}, {"quantity": "barrier, from the bound precursor to the saddle", "eV": {"r²SCAN+rVV10": 0.27, "optB88-vdW": 0.29, "rev-vdW-DF2": 0.26}, "agreement": "The slab's 3 methods with dispersion span 0.03 eV, or 11% of r²SCAN+rVV10's value."}, {"quantity": "that top less the same reaction's on the clean face, each from its own reactants apart, in its own cell and at its own best site, which needn't be the same one", "eV": {"r²SCAN+rVV10": 0.52, "optB88-vdW": 0.4, "rev-vdW-DF2": 0.53}, "agreement": "The slab's 3 methods with dispersion agree on the sign, and span 0.13 eV, or 25% of r²SCAN+rVV10's value."}, {"quantity": "reaction energy with all the products on the surface, from the layer and the gas apart", "eV": {"r²SCAN+rVV10": -2.05, "optB88-vdW": -1.65, "rev-vdW-DF2": -1.58}, "agreement": "The slab's 3 methods with dispersion agree on the sign, and span 0.47 eV, or 23% of r²SCAN+rVV10's value."}], "states": [{"state": "the reaction's top", "energy_eV": -2.01, "lengths_Å": {"Hf164–Cl165": 3.2, "Hf164–O114": 2.01, "Cl165–Ru93": 2.91}, "height_of_its_Hf_above_the_undisturbed_layer's_highest_heavy_atom_Å": -1.4, "bonded_neighbours_Å": {"Ru93": "O114 2.09, 9 Ru at 2.55 to 2.86", "O114": "Hf164 2.01, Ru93 2.09, Ru101 2.09, Ru86 2.10", "Hf164": "O114 2.01, Cl166 2.35, Cl167 2.37, Cl168 2.42, Ru86 2.70", "Cl165": "Ru107 2.42, Ru104 2.65"}, "bader_charges_e": {"Ru93": 0.24, "O114": -1.11, "Hf164": 2.34, "Cl165": -0.56}, "work_function_eV": 4.34, "dipole_e_Å": 0.77}, {"state": "the products on the surface", "energy_eV": -2.05, "lengths_Å": {"Hf164–Cl165": 3.75, "Hf164–O114": 1.99, "Cl165–Ru93": 2.85}, "height_of_its_Hf_above_the_undisturbed_layer's_highest_heavy_atom_Å": -1.5, "bonded_neighbours_Å": {"Ru93": "O114 2.13, 9 Ru at 2.55 to 2.84", "O114": "Hf164 1.99, Ru86 2.11, Ru101 2.12, Ru93 2.13", "Hf164": "O114 1.99, Cl166 2.35, Cl167 2.38, Cl168 2.41, Ru86 2.68, Ru109 3.47", "Cl165": "Ru107 2.43, Ru104 2.46"}, "bader_charges_e": {"Ru93": 0.23, "O114": -1.11, "Hf164": 2.32, "Cl165": -0.52}, "work_function_eV": 4.32, "dipole_e_Å": 0.78}], "positions_Å": {"the reaction's top": "Ru86 4.55 7.39 12.30; Ru93 4.03 4.64 12.30; Ru101 6.73 5.57 12.47; Ru104 1.59 3.81 12.32; Ru107 2.02 6.42 12.28; Ru109 7.09 8.28 12.35; O114 5.04 5.87 13.66; Hf164 4.60 7.31 15.00; Cl165 2.16 5.32 14.42; Cl166 2.82 8.55 15.88; Cl167 5.00 5.91 16.87; Cl168 6.77 8.38 14.95"}}], "not_searched": ["No further reaction was searched, since in the learned potential the precursor reacts freely with the face itself."], "rates": {"celsius": [150, 250, 350], "gas_pressure_Pa": 10, "log10_collisions_with_a_site_per_second": [4.2, 4.1, 4.1], "the_whole_molecule": {"vibrations": "estimated", "entropy_of_adsorption_J_per_mol_K_at_250_C_and_1_bar": -184, "desorption": {"log10_prefactor_per_second_at_250_C": 17.5, "arrhenius_activation_energy_eV_at_250_C": {"r²SCAN+rVV10": 2.22, "rev-vdW-DF2": 1.74, "optB88-vdW": 1.86}, "log10_rate_constant_per_second": {"r²SCAN+rVV10": [-9.0, -3.9, -0.5], "rev-vdW-DF2": [-3.2, 0.8, 3.4], "optB88-vdW": [-4.6, -0.4, 2.5], "spread": [5.8, 4.7, 3.9]}}, "log10_share_of_sites_taken_if_it_did_not_react": {"r²SCAN+rVV10": [0.0, 0.0, 0.0], "rev-vdW-DF2": [0.0, 0.0, -0.1], "optB88-vdW": [0.0, 0.0, 0.0], "spread": [0.0, 0.0, 0.1]}}, "reactions": [{"equation": "HfCl₄ → HfCl₃* + Cl*", "note": "By r²SCAN+rVV10 at 150 °C its product mostly falls back, so its rate rests on the assumed further step, and would be higher if that is quicker.", "vibrations": "from the clean face and estimated", "over_its_transition_state_from_the_bound_molecule": {"log10_prefactor_per_second_at_250_C": 13.1, "arrhenius_activation_energy_eV_at_250_C": {"r²SCAN+rVV10": 0.32, "rev-vdW-DF2": 0.3, "optB88-vdW": 0.33}, "log10_rate_constant_per_second": {"r²SCAN+rVV10": [9.4, 10.1, 10.6], "rev-vdW-DF2": [9.5, 10.2, 10.7], "optB88-vdW": [9.2, 9.9, 10.4], "spread": [0.3, 0.3, 0.3]}}, "log10_reverse_rate_constant_per_second": {"r²SCAN+rVV10": [12.1, 12.2, 12.2], "rev-vdW-DF2": [12.1, 12.2, 12.3], "optB88-vdW": [12.4, 12.4, 12.4], "spread": [0.3, 0.2, 0.2]}, "log10_rate_of_first_reaching_its_product_per_site_per_second": {"r²SCAN+rVV10": [4.2, 4.1, 4.1], "rev-vdW-DF2": [4.2, 4.1, 4.1], "optB88-vdW": [4.2, 4.1, 4.1], "spread": [0.0, 0.0, 0.0]}, "log10_rate_per_site_per_second": {"r²SCAN+rVV10": [-2.7, -2.1, -1.7], "rev-vdW-DF2": [-2.6, -2.0, -1.7], "optB88-vdW": [-3.2, -2.5, -2.0], "spread": [0.6, 0.5, 0.3]}}]}}, "on_the_layer_with_one_molecule_missing": {"the_layer_alone": {"room_above_the_roomiest_site_Å": 5.6, "work_function_eV": 4.4, "dipole_e_Å": 0.73}, "binding": {"value": {"quantity": "adsorption energy of the whole precursor, which is negative where it binds", "eV": {"r²SCAN+rVV10": -3.02, "optB88-vdW": -2.59, "rev-vdW-DF2": -2.5}, "agreement": "The slab's 3 methods with dispersion agree on the sign, and span 0.52 eV, or 17% of r²SCAN+rVV10's value."}, "held_by": "bonding of its Hf to the face's O, bonding of its Hf to the face's Ru and bonding of its Cl to the face's Ru", "shortest_distances_Å": {"its Cl to the face's Ru": 2.48, "its Hf to the face's Ru": 2.69, "its Hf to the face's O": 2.02}, "height_of_its_Hf_above_the_undisturbed_layer's_highest_heavy_atom_Å": -1.2, "bader_charge_of_the_bound_molecule_e": -0.1}, "reactions": [{"sort": "scission of its Hf–Cl bond", "equation": "HfCl₄ → HfCl₃* + Cl*", "outcome": "DFT converged a saddle, which in the learned potential leads from the whole precursor to the products. On the way in between the inhibitors, the potential found no hump that lay above both its own top of the reaction and a level 1.1 eV under the gas.", "values": [{"quantity": "energy of the saddle, from the layer and the gas apart", "eV": {"r²SCAN+rVV10": -2.43, "optB88-vdW": -2.12, "rev-vdW-DF2": -2.02}, "agreement": "The slab's 3 methods with dispersion agree on the sign, and span 0.41 eV, or 17% of r²SCAN+rVV10's value."}, {"quantity": "barrier, from the bound precursor to the saddle", "eV": {"r²SCAN+rVV10": 0.59, "optB88-vdW": 0.47, "rev-vdW-DF2": 0.48}, "agreement": "The slab's 3 methods with dispersion span 0.12 eV, or 20% of r²SCAN+rVV10's value."}, {"quantity": "that top less the same reaction's on the clean face, each from its own reactants apart, in its own cell and at its own best site, which needn't be the same one", "eV": {"r²SCAN+rVV10": 0.1, "optB88-vdW": -0.09, "rev-vdW-DF2": 0.05}, "agreement": "The slab's 3 methods with dispersion disagree on the sign, and span 0.19 eV, about a value near zero."}, {"quantity": "reaction energy with all the products on the surface, from the layer and the gas apart", "eV": {"r²SCAN+rVV10": -2.72, "optB88-vdW": -2.33, "rev-vdW-DF2": -2.28}, "agreement": "The slab's 3 methods with dispersion agree on the sign, and span 0.44 eV, or 16% of r²SCAN+rVV10's value."}], "states": [{"state": "the reaction's top", "energy_eV": -2.43, "lengths_Å": {"Hf142–Cl145": 3.77, "Hf142–O117": 2.02, "Cl145–Ru97": 3.43}, "height_of_its_Hf_above_the_undisturbed_layer's_highest_heavy_atom_Å": -1.1, "bonded_neighbours_Å": {"Ru97": "O118 1.99, 9 Ru at 2.54 to 2.85", "O117": "Hf142 2.02, Ru96 2.09, Ru104 2.11, Ru89 2.13", "Hf142": "O117 2.02, Cl143 2.34, Cl144 2.35, Cl146 2.39, Ru104 2.75, Ru107 3.39", "Cl145": "Ru111 2.34"}, "bader_charges_e": {"Ru97": 0.27, "O117": -1.12, "Hf142": 2.34, "Cl145": -0.54}, "work_function_eV": 4.86, "dipole_e_Å": 0.27}, {"state": "the products on the surface", "energy_eV": -2.72, "lengths_Å": {"Hf142–Cl145": 5.4, "Hf142–O117": 1.98, "Cl145–Ru97": 2.67}, "height_of_its_Hf_above_the_undisturbed_layer's_highest_heavy_atom_Å": -1.1, "bonded_neighbours_Å": {"Ru97": "O118 2.02, 9 Ru at 2.57 to 2.86, Cl145 2.67", "O117": "Hf142 1.98, Ru96 2.07, Ru104 2.14, Ru89 2.15", "Hf142": "O117 1.98, Cl143 2.33, Cl144 2.33, Cl146 2.40, Ru104 2.99, Ru89 3.06, Ru107 3.08", "Cl145": "Ru111 2.45, Ru102 2.46, Ru97 2.67"}, "bader_charges_e": {"Ru97": 0.32, "O117": -1.13, "Hf142": 2.32, "Cl145": -0.49}, "work_function_eV": 4.68, "dipole_e_Å": 0.45}], "positions_Å": {"the reaction's top": "Ru89 -7.69 18.00 12.36; Ru96 -8.22 15.25 12.33; Ru97 -4.12 11.70 12.35; Ru104 -5.56 16.15 12.32; Ru107 -5.10 18.83 12.35; Ru111 -6.16 13.52 12.28; O117 -7.15 16.42 13.69; Hf142 -5.64 16.78 15.00; Cl143 -7.14 16.74 16.79; Cl144 -3.81 15.58 15.83; Cl145 -6.33 13.10 14.58; Cl146 -5.01 19.08 14.90"}}], "not_searched": ["No further reaction was searched, since in the learned potential the precursor reacts freely with the face itself."], "rates": {"celsius": [150, 250, 350], "gas_pressure_Pa": 10, "log10_collisions_with_a_site_per_second": [4.2, 4.1, 4.1], "the_whole_molecule": {"vibrations": "estimated", "entropy_of_adsorption_J_per_mol_K_at_250_C_and_1_bar": -184, "desorption": {"log10_prefactor_per_second_at_250_C": 17.5, "arrhenius_activation_energy_eV_at_250_C": {"r²SCAN+rVV10": 2.96, "rev-vdW-DF2": 2.44, "optB88-vdW": 2.53}, "log10_rate_constant_per_second": {"r²SCAN+rVV10": [-17.7, -11.0, -6.4], "rev-vdW-DF2": [-11.6, -6.0, -2.3], "optB88-vdW": [-12.7, -6.9, -3.0], "spread": [6.1, 5.0, 4.1]}}, "log10_share_of_sites_taken_if_it_did_not_react": {"r²SCAN+rVV10": [0.0, 0.0, 0.0], "rev-vdW-DF2": [0.0, 0.0, 0.0], "optB88-vdW": [0.0, 0.0, 0.0], "spread": [0.0, 0.0, 0.0]}}, "reactions": [{"equation": "HfCl₄ → HfCl₃* + Cl*", "note": "By r²SCAN+rVV10 at 150 °C its product mostly falls back, so its rate rests on the assumed further step, and would be higher if that is quicker.", "vibrations": "from the clean face and estimated", "over_its_transition_state_from_the_bound_molecule": {"log10_prefactor_per_second_at_250_C": 13.1, "arrhenius_activation_energy_eV_at_250_C": {"r²SCAN+rVV10": 0.63, "rev-vdW-DF2": 0.53, "optB88-vdW": 0.51}, "log10_rate_constant_per_second": {"r²SCAN+rVV10": [5.6, 7.0, 8.0], "rev-vdW-DF2": [6.8, 8.0, 8.8], "optB88-vdW": [7.0, 8.2, 9.0], "spread": [1.4, 1.2, 1.0]}}, "log10_reverse_rate_constant_per_second": {"r²SCAN+rVV10": [9.1, 9.8, 10.2], "rev-vdW-DF2": [9.4, 10.0, 10.4], "optB88-vdW": [10.1, 10.6, 10.9], "spread": [1.0, 0.8, 0.7]}, "log10_rate_of_first_reaching_its_product_per_site_per_second": {"r²SCAN+rVV10": [4.1, 4.1, 4.1], "rev-vdW-DF2": [4.2, 4.1, 4.1], "optB88-vdW": [4.2, 4.1, 4.1], "spread": [0.1, 0.0, 0.0]}, "log10_rate_per_site_per_second": {"r²SCAN+rVV10": [-3.5, -2.7, -2.2], "rev-vdW-DF2": [-2.6, -2.0, -1.6], "optB88-vdW": [-3.1, -2.4, -1.9], "spread": [0.9, 0.7, 0.6]}}]}}, "run_times": ["annealing of the layer with the learned potential PET-MAD and D3(BJ), 2 runs (141 to 163 atoms): 335 to 367 s each on 16 vCPUs (Intel Xeon).", "search for the precursor's poses on the layer with the learned potential PET-MAD and D3(BJ), 2 runs (146 to 168 atoms): 637 to 914 s each on 16 vCPUs (AMD EPYC, Intel Xeon).", "search for the precursor's reaction in the layer with the learned potential PET-MAD and D3(BJ), 2 runs (146 to 168 atoms): 2,597 to 6,020 s each on 16 vCPUs (AMD EPYC).", "r²SCAN+rVV10 relaxation of a molecule in the DFT code, with the learned potential PET-MAD choosing the steps (5 atoms): 19 s on 8 vCPUs (AMD EPYC).", "r²SCAN+rVV10 single point of a molecule in the DFT code, with a search for lower electronic states (5 atoms): 35 s on 8 vCPUs (AMD EPYC).", "r²SCAN+rVV10 relaxation, with the learned potential PET-MAD choosing the steps, 9 runs (141 to 168 atoms): 141 to 909 s each on 16 vCPUs (AMD EPYC, Intel Xeon).", "anneals by molecular dynamics, and relaxations with a learned potential, and not DFT, 6 runs (146 to 168 atoms): 141 to 176 s each on one shared H100.", "a run of the DFT code that needed more memory, 3 runs (168 atoms): 794 to 3,403 s each on 16 vCPUs (AMD EPYC, Intel Xeon).", "r²SCAN+rVV10 single point, with a search for lower electronic states, 3 runs (168 atoms): 1,269 to 1,594 s each on 32 vCPUs (AMD EPYC, Intel Xeon).", "r²SCAN+rVV10 single point, with a search for lower electronic states, 5 runs (141 to 163 atoms): 2,074 to 7,070 s each on 16 vCPUs (AMD EPYC, Intel Xeon).", "r²SCAN+rVV10 search for a saddle in the DFT code, with the learned potential PET-MAD choosing the steps, 2 runs (146 to 168 atoms): 374 to 843 s each on 16 vCPUs (AMD EPYC, Intel Xeon).", "rev-vdW-DF2 single point, with a search for lower electronic states, 8 runs (141 to 168 atoms): 1,216 to 3,601 s each on 16 vCPUs (AMD EPYC, Intel Xeon).", "optB88-vdW single point, with a search for lower electronic states, 8 runs (141 to 168 atoms): 1,127 to 3,338 s each on 16 vCPUs (AMD EPYC, Intel Xeon).", "rev-vdW-DF2 single point of a molecule in the DFT code, with a search for lower electronic states (5 atoms): 25 s on 8 vCPUs (AMD EPYC).", "optB88-vdW single point of a molecule in the DFT code, with a search for lower electronic states (5 atoms): 25 s on 8 vCPUs (AMD EPYC)."]}